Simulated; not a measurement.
{"formula": "La2AgAl", "space_group": "P4/mmm", "property": "optical response and colour of a metal", "method": {"name": "r²SCAN", "program": "dft", "known_error": "In our tests on 21 metals, its reflectance near 633 nm missed the measured one by 4 percentage points in the median, but by 19 to 28 in copper, TiN and AuAl₂, and in an earlier test by 38 in VN."}, "notes": ["The spectrum is that of independent particles, without local fields or spin–orbit coupling. The free electrons' damping isn't calculated, but taken as 0.1 eV. The transitions between bands are smeared by 0.1 eV, and their lifetimes, which would smooth peaks and dips, are left out.", "A reflectance is a flat surface's at normal incidence, and the colour is that of its mirror reflection in daylight. They and ε are means over polarisations. The film is free-standing and has that mean ε, and the sunlight is AM1.5G. The sphere is far smaller than the wavelength, and a value for a range is a mean over photon energy.", "r²SCAN puts the filled d bands of Ag too high, so any transitions from them begin too low, in a true metal by some tenths of an eV. r²SCAN misplaces the f levels of La, so the transitions from or to them are unreliable.", "The lowest plasmon is taken as the first energy at which ε₁ rises through zero with an ε₂ under 2, or under 5 if that zero is sharp. The strongest peak of energy loss can lie far higher. Over 8 eV ε₁ often grazes zero, so the plasmon can be many eV wide, and another zero could have counted. Its energy hasn't been tested against measurement."], "caution": "The crystal's structure or ground state is in some doubt; see the notes after the results.", "values": {"unscreened_plasma_energy_of_free_electrons_eV": 3.59, "least_unscreened_plasma_energy_over_polarisations_eV": 3.34, "polarisation_of_plasmon_and_onset": "none, as they are those of the mean ε", "lowest_plasmon_eV": 11.5, "interband_onset_eV": null, "reflectance_percent": {"450 nm": 53, "550 nm": 63, "633 nm": 64, "650 nm": 64}, "permittivity_at_633_nm": {"ε1": -8.1, "ε2": 23}, "interband_ε2": {"0.5 eV": 33, "0.75 eV": 34, "1 eV": 33, "1.25 eV": 37, "1.5 eV": 32, "2 eV": 22, "3 eV": 10, "5 eV": 4.4}, "plasmonic_quality_−ε1/ε2_at_633_nm": 0.35, "colour_CIELAB": {"L*": 83, "a*": 0, "b*": 8, "C*": 8}, "sunlight_absorbed_by_an_opaque_piece_percent": 39, "daylight_through_a_10_nm_film_percent": 25, "width_of_hyperbolic_range_eV": 0.0, "absorption_of_a_small_sphere_in_water_um2_per_um3": {"400 to 700 nm": 19, "700 to 1350 nm": 4.1}, "mean_interband_ε2_from_800_to_2500_nm": 34}, "structure": {"cell": {"a": 3.72, "c": 7.992}, "sites": [["La", "2g", 0, 0, 0.2534], ["Ag", "1c", 0.5, 0.5, 0], ["Al", "1d", 0.5, 0.5, 0.5]], "relaxed_in": "r²SCAN", "starting_structure": "a calculated one from the Alexandria database"}, "ground_state": {"method": "r²SCAN", "program": "dft", "energy_above_hull_meV_per_atom": 34, "magnetic_order": "none"}, "notes_on_the_results": {"notes": ["The free electrons' plasma energy is 3.59 eV (3.7 across c and 3.3 along c). The mean ε₁ first rises through zero at 0.59 eV, but with an ε₂ of 39 that is too damped to count as a plasmon. The lowest zero that is sharp, or has little loss, is the plasmon at 11.50 eV.", "Up to 8 eV, the mean ε₂ of the transitions between bands has local peaks of 39 at 1.3 eV and 7.2 at 5.4 eV. It is already over 1 at 0.3 eV, the lowest energy that is looked at, so no onset is given. A clear window, in which it stays under 1 just above the plasmon, is looked for only where the plasmon lies under 5 eV.", "At 633 nm, depending on the polarisation, it reflects 66% across c and 61% along c, a contrast of 4 points by the unrounded values.", "Between 0.5 and 5 eV, a small sphere of it in water absorbs with its most prominent peak at 4.76 eV, where its cross-section for each volume is 87 μm² per μm³ and ε is −1.8 + 5.0i for the polarisation that absorbs most. The sphere's plasmon needs ε₁ near −3.5 and a small ε₂.", "From 4.87 eV to 5.39 eV, ε₁ is negative for one polarisation and positive for another, and that is the widest of several such stretches. But to count as hyperbolic it has to be larger in size than ε₂ in both, and no such range is 0.05 eV wide. Within that stretch it comes nearest at 4.96 eV, where ε is −1.1 + 4.9i across c and 0.87 + 3.5i along c.", "The remaining notes are on the crystal's structure and ground state.", "Learned potentials relaxed some other structures of this formula and put them higher, and DFT didn't calculate them, so one may still be lower."]}, "run_times": {"this_property": ["r²SCAN single point with independent-particle optics (4 atoms, 512 k-points, 79 bands, k·p interpolation between the k-points): 50 s on 4 vCPUs (AMD EPYC)."]}}